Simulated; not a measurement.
{"formula": "SrF2", "space_group": "P6_3/mmc", "property": "electronic permittivity and Born charges", "method": {"name": "HSE06 perturbation theory, with the ions held, on the structure from r²SCAN", "program": "dft", "known_error": "In our tests of HSE06 on 19 crystals without moments, the electronic permittivity was typically 2% from the measured one, and at worst 35% too low."}, "notes": ["The indices and the reflectance, at normal incidence, hold well below the gap and above the vibrations, and the polarisability is by Clausius and Mossotti's relation. A single permittivity is a mean over directions, and the single index and the reflectance follow from the mean electronic permittivity. The principal indices are listed lowest first, and the birefringence is their spread.", "Tensors have x along a and y in the plane of a and b, and a Born tensor is that of the atom at its site's listed position, with a row for each direction of the field. An element's sites are numbered in the structure's order.", "The remaining notes are on the crystal's structure and ground state.", "A real form can lie above another if it is made at high pressure or temperature. DFT can also misrank two forms, as r²SCAN puts rutile above anatase, and hcp Co above bcc.", "The gap of a halide in r²SCAN is typically 25 to 35% too narrow, by our tests."], "caution": "Some of these results are doubtful; see the notes after them.", "structure": {"cell": {"a": 4.125, "c": 5.694}, "sites": [["Sr", "2c", "1/3", "2/3", 0.25], ["F", "2a", 0, 0, 0], ["F", "2d", "1/3", "2/3", 0.75]], "relaxed_in": "r²SCAN", "starting_structure": "a calculated one from the Materials Project"}, "values": {"electronic_permittivity": 2.34, "refractive_index": 1.53, "principal_refractive_indices": [1.501, 1.545, 1.545], "birefringence": 0.043, "reflectance_below_the_gap": 0.044, "electronic_polarisability_Å3_per_formula_unit": 3.09, "electronic_permittivity_tensor": [[2.39, 0, 0], [0, 2.39, 0], [0, 0, 2.25]], "born_charges_e": [{"site": "Sr", "mean": 2.5, "tensor": [[2.64, 0, 0], [0, 2.64, 0], [0, 0, 2.21]]}, {"site": "F1", "mean": -1.24, "tensor": [[-1.3, 0, 0], [0, -1.3, 0], [0, 0, -1.12]]}, {"site": "F2", "mean": -1.26, "tensor": [[-1.34, 0, 0], [0, -1.34, 0], [0, 0, -1.1]]}]}, "measured": ["Measured on SrF2 (Fm-3m): electronic permittivity 2.07 (on a single crystal).", "Measured on SrF2 (fluorite, Fm-3m): electronic permittivity 2.07 (80 K).", "Measured on SrF2 (Fm-3m): electronic permittivity 2.08 (square of refractive index, labelled sodium D line).", "Measured on SrF2 (Fm-3m): refractive index 1.442 (at 589 nm, 298 K).", "Measured on SrF2 (Fm-3m): refractive index 1.43 (single crystal, at 1064 nm).", "Measured on SrF2 (Fm-3m): refractive index 1.459 (at 300 nm)."], "ground_state": {"method": "r²SCAN", "program": "dft", "energy_above_hull_meV_per_atom": 139, "magnetic_order": "none"}, "notes_on_the_results": {"notes": ["The structure's stability wasn't tested in HSE06. In r²SCAN a vibration at Γ is imaginary, at 69i cm⁻¹.", "The remaining notes are on the crystal's structure and ground state.", "The crystal lies 139 meV per atom above another structure of this formula, a measured one (COD 9009043) in space group Fm-3m."]}, "run_times": {"this_property": ["HSE06 single point (6 atoms, 48 k-points): 7 s on 16 vCPUs (Intel Xeon).", "HSE06 DFPT permittivity and Born charges with their ground state (6 atoms, 48 k-points, further k-points of its own for the field's response): 9 s on 16 vCPUs (AMD EPYC).", "Together these used 4.3 vCPU-minutes."]}}